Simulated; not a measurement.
{"formula": "BaMgSi", "space_group": "P4/nmm", "property": "Seebeck coefficient against doping and temperature", "of": {"carriers": "electrons"}, "method": {"name": "Boltzmann equation at a constant relaxation time, on HSE06's bands with spin–orbit coupling, as our own script fitted them to its levels and r²SCAN's", "program": "The DFT code and BoltzTraP2 26.3.1", "known_error": "In our tests on five undoped semimetals at 300 K, it had the wrong sign in two, and missed the measured coefficients by 8 to 79 μV/K, while it gave another, Fe₂VAl, a false gap of about 1 eV. In later tests with the DFT code on ScAs and WSi₂, whose bands overlap by over 1 eV, it had the right signs, and missed their small coefficients by up to 7 μV/K. Our only test on a doped crystal whose bands overlap by over 0.1 eV in r²SCAN was Cu₃SbSe₄, which is really a semiconductor, and there it missed measured coefficients by up to 370 μV/K."}, "notes": ["BoltzTraP2 interpolated the bands from 442 k-points that symmetry leaves distinct, and misses further points near the edges by about 2 meV.", "Each mass is that of one parabolic band with as many electrons and the same conductivity or Seebeck coefficient. Those are of the electrons alone, and count the undoped crystal's own among them.", "The values without an axis are for grains of all orientations side by side.", "While one sign of carrier conducts, the coefficient depends on how the relaxation time changes with energy, and not on its length. The second set of values has scattering in proportion to the density of states, which in doped crystals missed measurements by more, nearly always falling short, and sometimes had the wrong sign. Among undoped semimetals it had the measured sign in CoSi, NbP, NbAs, TaAs and ScAs, but on r²SCAN's bands not in Fe₂VAl.", "Doping only moves the Fermi level in the static crystal's bands, which is crude at 10²¹ per cm³. Phonon drag and polarons are left out, and whether the crystal can be so doped or so heated isn't calculated."], "caution": "Some of these results are doubtful; see the notes after them.", "values": {"net_doping_per_cm3": [1e+18, 1e+19, 1e+20, 1e+21], "seebeck_coefficient_microvolt_per_K": {"300 K": [14, 13, 7, -14], "600 K": [23, 22, 11, -31], "900 K": [28, 27, 14, -48]}, "seebeck_coefficient_with_scattering_by_density_of_states_microvolt_per_K": {"300 K": [3, 2, -4, 7], "600 K": [-3, -4, -14, 13], "900 K": [-10, -11, -19, 12]}, "seebeck_coefficient_by_axis_microvolt_per_K": {"a": {"300 K": [17, 16, 10, -13], "600 K": [29, 28, 16, -30], "900 K": [36, 35, 21, -45]}, "c": {"300 K": [-6, -6, -7, -16], "600 K": [-16, -16, -18, -38], "900 K": [-29, -29, -32, -60]}}, "conductivity_over_relaxation_time_1e18_per_ohm_m_s": {"300 K": [25, 25, 23, 49], "600 K": [26, 26, 25, 49], "900 K": [29, 29, 28, 49]}, "conductivity_over_relaxation_time_by_axis_1e18_per_ohm_m_s": {"a": {"300 K": [32, 32, 30, 62], "600 K": [34, 34, 32, 62], "900 K": [38, 38, 36, 61]}, "c": {"300 K": [10, 10, 11, 24], "600 K": [10, 10, 11, 24], "900 K": [11, 11, 11, 24]}}, "undoped_seebeck_coefficient_microvolt_per_K": {"300 K": 14, "600 K": 23, "900 K": 28}, "undoped_seebeck_coefficient_with_scattering_by_density_of_states_microvolt_per_K": {"300 K": 3, "600 K": -3, "900 K": -10}, "undoped_seebeck_coefficient_by_axis_microvolt_per_K": {"a": {"300 K": 17, "600 K": 29, "900 K": 36}, "c": {"300 K": -6, "600 K": -16, "900 K": -29}}, "undoped_conductivity_over_relaxation_time_1e18_per_ohm_m_s": {"300 K": 25, "600 K": 26, "900 K": 29}, "undoped_conductivity_over_relaxation_time_by_axis_1e18_per_ohm_m_s": {"a": {"300 K": 32, "600 K": 35, "900 K": 38}, "c": {"300 K": 10, "600 K": 10, "900 K": 11}}, "undoped_carriers_of_each_sign_per_cm3": {"300 K": 1.5e+20, "600 K": 1.6e+20, "900 K": 1.9e+20}, "fermi_level_above_the_conduction_band_bottom_eV": {"300 K": [0.22, 0.22, 0.26, 0.7], "600 K": [0.22, 0.23, 0.26, 0.69], "900 K": [0.23, 0.23, 0.27, 0.67]}, "conductivity_mass_in_electron_masses": {"300 K": [0.35, 0.35, 0.38, 0.57], "600 K": [0.36, 0.36, 0.39, 0.57], "900 K": [0.38, 0.38, 0.4, 0.58]}, "seebeck_mass_in_electron_masses": {"300 K": [0.31, 0.31, 0.36, 0.46], "600 K": [0.35, 0.35, 0.37, 0.52], "900 K": [0.37, 0.38, 0.39, 0.56]}, "highest_power_factor_over_relaxation_time_1e10_W_per_m_K2_s": {"300 K": 1.0, "600 K": 4.8, "900 K": 11}, "doping_at_that_power_factor_per_cm3": {"300 K": 5e+20, "600 K": 1e+21, "900 K": 1e+21}, "seebeck_coefficient_at_that_power_factor_microvolt_per_K": {"300 K": -18, "600 K": -31, "900 K": -48}, "overlap_of_these_bands_eV": 0.39}, "structure": {"origin_choice": 2, "cell": {"a": 4.651, "c": 7.87}, "sites": [["Ba", "2c", 0.25, 0.25, 0.3381], ["Mg", "2a", 0.75, 0.25, 0], ["Si", "2c", 0.25, 0.25, 0.7976]], "relaxed_in": "r²SCAN", "starting_structure": "a measured one from the Crystallography Open Database"}, "ground_state": {"method": "r²SCAN", "program": "dft", "energy_above_hull_meV_per_atom": 0, "magnetic_order": "none"}, "notes_on_the_results": {"notes": ["The bands are r²SCAN's, corrected by a fit to HSE06's own levels at 56 k-points. Near the edges the fit misses a point that is left out of it by about 12 meV, on average.", "The bands have an overlap of 0.39 eV, against an overlap of 0.40 eV in r²SCAN with spin–orbit coupling. A narrow gap or an overlap can change much with the method, and these results with it.", "Within 0.3 eV of their bottom, the conduction bands have minima at a point near k = (0.06, 0.05, 0) (4 valleys). Here k is in the reciprocal axes of the conventional cell. Valleys with a barrier of under 15 meV between them count as one.", "If the real crystal has a gap, even HSE06 may leave it too narrow or closed, since the structure was relaxed without one, which can move the bonds that set it.", "The undoped crystal's own electrons and holes change the coefficient by 10 μV/K or more up to 10²⁰ per cm³ at 300 K, up to 10²⁰ at 600 K and up to 10²⁰ at 900 K, and the second set's often at heavier doping and lower temperature too. Those values, of which some even have their sign reversed, hang on the overlap, and on giving electrons and holes the same relaxation time.", "The undoped values hang on the overlap, and the coefficient above all on the assumption that electrons and holes have the same relaxation time. At 600 and 900 K the two sets disagree even in its sign, so the bands alone don't settle it.", "The highest power factor is sought among the dopings of 10¹⁷ to 10²¹ per cm³ that give the coefficient the carriers' own sign, and leave the Fermi level within 0.5 eV of the overlap. At 600 and 900 K it is still rising at one of those limits. At 300, 600 and 900 K its coefficient is under 100 μV/K in size, so the carriers' own conduction of heat would leave a poor thermoelectric.", "The remaining notes are on the crystal's structure and ground state.", "Learned potentials relaxed some other structures of this formula and put them higher, and DFT didn't calculate them, so one may still be lower."]}, "run_times": {"this_property": ["r²SCAN+SOC single point with band energies, 8 runs (6 atoms, 294 k-points): from 8 s (bands at 66 k-points) to 20 s (bands at 128 k-points) on 16 vCPUs (AMD EPYC), summing to 95 s.", "Gaussian-process model of a hybrid's correction to the bands, 4 runs: 1 to 2 s each on 4 vCPUs (AMD EPYC), summing to 7 s.", "HSE06+SOC single point with band energies, 3 runs (6 atoms, 75 k-points, light settings): from 3.6 min (bands at 13 k-points) to 5.1 min (bands at 18 k-points) on 16 vCPUs (AMD EPYC), summing to 13 min.", "BoltzTraP2, band interpolation and Boltzmann transport (6 atoms, 7 bands, 442 irreducible k-points): 11 s on 4 vCPUs (AMD EPYC).", "BoltzTraP2, band interpolation and search for valleys (6 atoms, 7 bands, 442 irreducible k-points): 10 s on 4 vCPUs (AMD EPYC).", "Together these used 3.9 vCPU-hours."]}}